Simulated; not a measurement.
{"formula": "C12H17N3O2S", "space_group": "P-1", "property": "orbital make-up of the electronic states", "method": {"name": "r²SCAN+rVV10, with Löwdin's projections of the states", "program": "our DFT code", "known_error": "In our tests on 61 crystals, our DFT code and VASP agreed within 0.05 eV on a centre and 1 point on a share nine times in ten, but another choice of orbitals often changes a share by 10 to 60% of itself, and typically moves a centre by 0.1 eV, or by 0.3 for an early metal's d and 0.7 for a metal's p."}, "notes": ["Our DFT code projects the states on free atoms' orbitals, made orthogonal by Löwdin's method, and our own script averages over energy, so counts and shares are approximate.", "A shell's centre is the mean energy of the middle 80% of its filled states, over all its element's atoms, and its marks are the means around their 10% and 90% points. Its count includes its share of the bonds, so a formally empty shell has one too.", "Energies are from the valence-band top, and states are counted down to −12 eV. A shell may have gaps between its marks, so its centre is a mean and needn't be a level. Weight in a distant band can pull a mark far out, and the centre too.", "The shares of the highest filled and the lowest empty state are means over any states that are degenerate with them. Those within 0.3 eV can differ, since a flatter band nearby can outweigh that state.", "The rest of the states lies in shells that aren't named, such as most elements' outer s, or in no orbital, as between the atoms.", "The remaining notes are on the crystal's structure and ground state.", "In a crystal of molecules, the gap in r²SCAN+rVV10 was typically 35 to 45% narrower than by G₀W₀ in our tests."], "caution": "Some of these results are doubtful; see the notes after them.", "values": {"filled_shells": {"C 2p": {"electrons_per_atom": 2.7, "centre_eV": -4.76, "lower_mark_eV": -9.0, "upper_mark_eV": -1.9}, "H 1s": {"electrons_per_atom": 0.7, "centre_eV": -5.1, "lower_mark_eV": -10.8, "upper_mark_eV": -1.8}, "O 2p": {"electrons_per_atom": 4.6, "centre_eV": -3.37, "lower_mark_eV": -7.5, "upper_mark_eV": -0.5}, "N 2p": {"electrons_per_atom": 3.6, "centre_eV": -4.07, "lower_mark_eV": -9.8, "upper_mark_eV": -1.0}, "S 3p": {"electrons_per_atom": 3.9, "centre_eV": -2.68, "lower_mark_eV": -6.7, "upper_mark_eV": -0.2}}, "shares_within_0.3_eV_of_the_valence_band_top_percent": {"S 3p": 28, "O 2p": 23, "C 2p": 22, "N 2p": 18, "H 1s": 7, "the rest": 2}, "shares_within_0.3_eV_of_the_conduction_band_bottom_percent": {"C 2p": 67, "N 2p": 19, "S 3p": 6, "H 1s": 2, "the rest": 5}, "shares_of_the_highest_filled_state_percent": {"S 3p": 36, "C 2p": 25, "N 2p": 18, "O 2p": 16, "H 1s": 4, "the rest": 1}, "shares_of_the_lowest_empty_state_percent": {"C 2p": 69, "N 2p": 18, "S 3p": 4, "H 1s": 2, "O 2p": 1, "the rest": 6}}, "structure": {"cell": {"a": 4.838, "b": 10.274, "c": 12.988, "alpha": 85.46, "beta": 83.89, "gamma": 83.35}, "sites": [["C", "2i", 0.0506, 0.4795, 0.3168], ["C", "2i", 0.0266, 0.6659, 0.0521], ["C", "2i", 0.0426, 0.8454, 0.9094], ["C", "2i", 0.0882, 0.8281, 0.6305], ["C", "2i", 0.1035, 0.6969, 0.9367], ["C", "2i", 0.118, 0.8793, 0.7969], ["C", "2i", 0.2199, 0.3792, 0.383], ["C", "2i", 0.3017, 0.3457, 0.6804], ["C", "2i", 0.3081, 0.969, 0.7624], ["C", "2i", 0.399, 0.9868, 0.6537], ["C", "2i", 0.408, 0.6478, 0.9066], ["C", "2i", 0.4295, 0.0413, 0.8303], ["H", "2i", -0.0281, 0.6477, 0.8921], ["H", "2i", 0.0404, 0.5679, 0.7424], ["H", "2i", 0.0618, 0.5602, 0.0714], ["H", "2i", 0.1807, 0.1253, 0.0717], ["H", "2i", 0.1558, 0.715, 0.0977], ["H", "2i", 0.194, 0.5468, 0.2763], ["H", "2i", 0.1917, 0.3007, 0.9244], ["H", "2i", 0.1564, 0.8998, 0.9569], ["H", "2i", 0.1604, 0.2714, 0.7081], ["H", "2i", 0.3165, 0.4266, 0.4401], ["H", "2i", 0.3827, 0.3245, 0.3341], ["H", "2i", 0.335, 0.9222, 0.5117], ["H", "2i", 0.378, 0.3819, 0.7484], ["H", "2i", 0.4772, 0.3009, 0.6311], ["H", "2i", 0.4432, 0.541, 0.9189], ["H", "2i", 0.4758, 0.6746, 0.8255], ["H", "2i", 0.4584, 0.3096, 0.0455], ["O", "2i", 0.163, 0.4499, 0.6207], ["O", "2i", 0.421, 0.9421, 0.3844], ["N", "2i", 0.0054, 0.8111, 0.7298], ["N", "2i", 0.2736, 0.913, 0.5916], ["N", "2i", 0.4684, 0.8979, 0.1156], ["S", "2i", -0.0194, 0.7369, 0.5375]], "relaxed_in": "r²SCAN+rVV10", "starting_structure": "a measured one from the Crystallography Open Database"}, "ground_state": {"method": "r²SCAN+rVV10", "program": "our DFT code", "energy_above_hull_meV_per_atom": 190, "magnetic_order": "none"}, "notes_on_the_results": {"notes": ["What a shell has below the lowest energy that is counted, as in the 2s bands of N, O and F, is left out, so its count can be short. That limit may run through a band here, so the marks and centres of H 1s may depend on it.", "The remaining notes are on the crystal's structure and ground state.", "Its volume ends 9% smaller than in the measured structure from which it began. The calculation leaves out thermal and zero-point expansion."]}, "run_times": {"this_property": ["Our DFT code, r²SCAN+rVV10 single point with density of states (70 atoms, 54 k-points, 360-point k-mesh for the density of states): 6.4 min on 16 vCPUs (Intel Xeon)."]}}